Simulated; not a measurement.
{"material": "amorphous As₃₄Ag₂₁Se₂₃S₂₂", "family": "selector and phase-change alloys", "design": {"base": "As", "second": "S", "second_percent": 22, "third": "Ag", "third_percent": 21, "fourth": "Se", "fourth_percent": 23}, "nominal_atomic_percent": {"Ag": 21.0, "As": 34.0, "S": 22.0, "Se": 23.0}, "method": "One cell of this glass, which learned potentials quenched from the melt and DFT then relaxed. One cell's values scatter about the glass's. The melts were cooled under a load, which was chosen to bring six trial glasses near their measured densities. So fast a quench leaves more disorder than a real glass has, and the composition may really crystallise or unmix. VASP then calculated the cells in r²SCAN+rVV10 at one k-point, without spin. A cell counts as relaxed if no force is over 0.15 eV/Å. A learned potential proposes how the ions follow a strain or a field, and directions in which it slides are pinned. That can leave one cell's modulus a fifth too high. The moduli are Voigt's averages, an upper bound. Neighbours are counted within 0.4 Å of the sum of their covalent radii but not across four-membered rings, and their means are over the atoms. The mean bond length averages each kind of bond's median. The formation energy is from the elements' crystals and molecules, whose runs had their own cutoff and k-meshes, with no correction. The electrons' responses are plain r²SCAN's. The spectrum is of independent electrons on a finer mesh, with the empty bands raised by HSE06's shift. Tauc's line is fitted where α is 100,000 to 400,000 per cm. The index is at 1550 nm, from that spectrum alone. The index leaves out the defects' absorption, below the Tauc gap or under 0.25 eV in r²SCAN. A nearly gapless cell's index can be a fifth from the others'.", "check_against_measurements": {"summary": "Against measurements on chalcogenide films and glasses, this method's mean error, and its root-mean-square error in a change, were: density 3% low and 4% (32 cases, and 1 with no value); Young's modulus 14% low and 20% (32 cases); index 7% high and 11% (18 cases); dielectric constant κ 4% high and 24% (8 cases, and 2 with no value); Tauc gap 22% low and 29% (27 cases). Over amorphous materials of all sorts, they were 1% high and 2% for 50 bond lengths, and 1% high and 13% for 53 coordination numbers. Between like materials the Tauc gap did no better than predicting no change. There were too few cases to judge dielectric constant κ. No formation energy or thermal conductivity was compared.", "properties": {"density": {"bar": "met", "least_change_taken_as_resolved": "10%"}, "Young's modulus": {"bar": "missed, with an error in a change of 20%, against a bar of 13% and 44% for predicting no change", "least_change_taken_as_resolved": "22%"}, "refractive index": {"bar": "missed, with an error in a change of 11%, against a bar of 3.5% and 22% for predicting no change", "least_change_taken_as_resolved": "13%"}, "mean bond length": {"bar": "missed, with an error in a change of 2.7% among films, against a bar of 2% and 22% for predicting no change", "least_change_taken_as_resolved": "4%"}, "mean coordination number": {"bar": "missed, with an error in a change of 13% (15% among films), against a bar of 10% and 69% for predicting no change", "least_change_taken_as_resolved": "17%"}}, "failed": {"Tauc gap, between like materials": "an error in a change of 29%, against a bar of 9% and 24% for predicting no change"}}, "atoms_in_the_cell": {"Ag": 21, "As": 33, "S": 22, "Se": 23}, "density_g_per_cm3": 5.142, "youngs_modulus_gpa": 27.692, "mean_coordination": 3.596, "mean_bond_length_angstrom": 2.547, "formation_energy_ev_per_atom": -0.026, "refractive_index": 3.798, "tauc_gap_ev": 0.728, "bulk_modulus_gpa": 31.81, "shear_modulus_gpa": 10.219, "hse06_gap_between_levels_at_gamma_ev": 0.451, "failures": ["It gave no response to a field. Its gap in r²SCAN is under 0.25 eV, which is too narrow for a finite field."], "structure_from_the_learned_potential": {"cubic_cell_side_angstrom": 13.209, "positions_angstrom": {"Ag": [[6.517, 11.74, 10.315], [0.534, 6.212, 1.748], [0.763, 1.028, 8.352], [9.209, 10.374, 10.153], [5.509, 5.569, 12.14], [10.669, 11.353, 7.03], [11.094, 6.064, 4.722], [11.96, 11.33, 1.239], [2.04, 12.278, 4.435], [1.247, 7.288, 7.915], [8.527, 11.837, 1.144], [2.875, 2.959, 3.19], [3.346, 7.416, 12.145], [12.559, 13.19, 3.927], [9.322, 8.716, 1.396], [4.413, 11.595, 12.458], [8.556, 5.526, 9.017], [2.184, 9.867, 0.247], [11.914, 2.717, 7.54], [4.291, 10.65, 4.679], [1.363, 3.635, 11.534]], "As": [[6.916, 1.948, 8.658], [5.555, 5.414, 5.956], [9.362, 1.002, 10.753], [7.36, 10.474, 7.117], [6.98, 8.814, 13.057], [5.313, 2.134, 12.858], [3.208, 7.314, 1.529], [9.107, 1.229, 5.188], [8.155, 7.065, 3.068], [12.148, 2.841, 2.653], [12.959, 4.057, 4.686], [9.988, 3.441, 10.495], [7.862, 10.46, 3.478], [5.197, 8.718, 1.71], [8.499, 3.242, 6.47], [9.712, 9.884, 5.033], [11.795, 0.351, 10.935], [9.694, 1.769, 2.878], [2.263, 4.541, 6.762], [4.428, 5.3, 2.261], [10.919, 7.831, 8.456], [6.345, 8.494, 3.884], [5.244, 0.226, 2.386], [13.087, 9.451, 5.281], [1.638, 10.525, 7.907], [3.789, 0.566, 8.154], [1.277, 11.323, 10.239], [4.1, 5.339, 9.539], [8.741, 3.35, 0.279], [0.921, 0.667, 0.266], [0.163, 7.779, 11.061], [3.847, 11.413, 7.258], [11.516, 7.921, 12.793]], "S": [[4.503, 6.514, 4.185], [1.083, 2.645, 6.126], [5.438, 10.288, 8.404], [3.815, 3.755, 12.611], [1.502, 5.04, 3.762], [4.139, 3.668, 5.843], [1.192, 6.111, 12.179], [0.901, 12.305, 6.758], [3.929, 0.48, 0.482], [8.703, 1.069, 12.881], [11.859, 0.614, 13.14], [6.938, 11.027, 12.658], [8.388, 11.971, 8.375], [10.726, 3.914, 12.544], [4.144, 10.616, 1.914], [10.105, 12.805, 2.787], [3.816, 0.796, 3.987], [13.046, 7.335, 5.818], [0.85, 12.539, 2.074], [2.254, 0.112, 10.209], [12.538, 6.441, 9.426], [2.582, 3.76, 8.927]], "Se": [[11.235, 0.556, 6.099], [10.304, 4.676, 7.03], [5.918, 1.086, 6.719], [3.815, 7.042, 7.93], [11.816, 9.984, 8.943], [5.792, 7.975, 11.198], [5.227, 0.87, 10.07], [6.65, 5.741, 1.384], [3.126, 9.956, 10.961], [11.353, 9.448, 3.34], [10.5, 10.117, 12.592], [1.854, 9.618, 3.985], [1.014, 2.932, 1.096], [9.047, 7.625, 5.466], [0.017, 8.709, 1.12], [7.347, 4.267, 4.649], [6.233, 4.378, 8.539], [11.22, 5.015, 2.28], [6.147, 2.456, 1.961], [9.272, 7.664, 10.179], [7.601, 3.937, 11.448], [12.596, 2.528, 10.123], [6.692, 11.843, 5.113]]}}, "structure_relaxed_by_dft": {"cubic_cell_side_angstrom": 13.284, "positions_angstrom": {"Ag": [[6.6, 11.856, 10.445], [0.717, 6.571, 2.47], [1.143, 1.116, 8.397], [9.146, 10.349, 10.186], [5.61, 5.59, 12.459], [10.645, 11.221, 6.934], [11.146, 6.075, 4.943], [12.566, 11.203, 0.755], [2.101, 12.481, 4.659], [1.089, 8.02, 7.688], [8.93, 11.942, 0.822], [2.894, 2.948, 3.041], [3.402, 7.305, 11.914], [12.684, 13.243, 3.914], [9.347, 8.967, 1.282], [4.426, 11.691, 12.534], [8.692, 5.613, 8.878], [1.835, 9.604, 13.205], [12.061, 2.513, 7.564], [4.045, 10.445, 5.053], [1.64, 3.615, 11.66]], "As": [[6.941, 2.118, 8.896], [5.591, 5.449, 6.223], [9.548, 1.133, 10.593], [7.263, 10.413, 7.251], [6.944, 8.949, 13.216], [5.484, 2.075, 13.009], [3.292, 6.982, 1.289], [9.191, 1.176, 5.158], [7.909, 7.478, 2.922], [12.177, 2.923, 2.761], [13.102, 3.977, 4.866], [10.248, 3.588, 10.538], [7.687, 10.703, 3.525], [4.932, 8.851, 1.598], [8.624, 3.118, 6.594], [9.499, 9.737, 4.977], [12.01, 0.46, 10.752], [9.698, 1.64, 2.783], [2.268, 4.616, 6.879], [4.607, 5.213, 2.502], [11.003, 7.969, 8.453], [6.006, 8.823, 3.826], [5.204, 0.101, 2.477], [12.957, 9.583, 5.196], [1.568, 10.654, 8.14], [3.939, 0.644, 8.188], [1.231, 11.4, 10.505], [4.011, 5.709, 9.522], [8.935, 3.309, 0.212], [0.897, 0.755, 0.247], [0.069, 7.806, 11.102], [3.817, 11.494, 7.516], [11.41, 7.733, 12.724]], "S": [[4.502, 6.572, 4.233], [1.192, 2.578, 6.224], [5.417, 10.374, 8.652], [3.998, 3.743, 12.812], [1.619, 4.921, 3.971], [4.157, 3.734, 6.008], [1.236, 6.14, 12.036], [0.822, 12.355, 6.9], [3.995, 0.506, 0.532], [8.839, 1.036, 12.691], [11.967, 0.474, 12.999], [6.947, 11.139, 12.819], [8.417, 11.92, 8.384], [10.951, 3.845, 12.646], [3.657, 10.578, 1.6], [10.301, 12.84, 2.664], [3.812, 0.875, 4.011], [13.221, 7.427, 5.503], [0.866, 12.66, 2.032], [2.11, 0.138, 10.5], [12.721, 6.611, 9.238], [2.698, 3.914, 9.101]], "Se": [[11.281, 0.418, 6.09], [10.449, 4.561, 7.113], [6.077, 1.134, 6.962], [3.607, 7.137, 7.69], [11.848, 10.122, 9.008], [5.93, 7.921, 11.34], [5.214, 0.905, 10.233], [7.009, 5.62, 1.755], [3.179, 10.025, 11.007], [11.176, 9.511, 3.286], [10.696, 10.078, 12.567], [1.689, 9.921, 3.925], [0.819, 2.984, 1.166], [8.826, 7.365, 5.227], [13.149, 8.491, 1.079], [7.369, 4.262, 4.924], [6.273, 4.612, 8.746], [11.391, 5.132, 2.436], [6.47, 2.173, 2.061], [9.384, 7.684, 10.213], [7.758, 4.108, 11.584], [12.79, 2.706, 10.158], [6.468, 11.79, 5.313]]}}, "run_times": ["melt and quench on the learned potential PET-MAD-S 1.6 (with VASP's single points, to correct its pressure), 6 runs (99 to 101 atoms): 3,956 to 4,280 s each on 4 vCPUs (AMD EPYC, Intel Xeon).", "r²SCAN+rVV10 relaxation in VASP, 6 runs (99 to 101 atoms): 509 to 2,115 s each on 16 vCPUs (AMD EPYC, Intel Xeon).", "a step, with no result, 4 runs: 83 to 141 s each on 16 vCPUs (AMD EPYC, Intel Xeon).", "r²SCAN+rVV10 elastic constants in VASP, 6 runs (99 to 101 atoms): 745 to 1,544 s each on 16 vCPUs (AMD EPYC, Intel Xeon).", "HSE06 levels in VASP, 4 runs (99 to 101 atoms): 277 to 334 s each on 16 vCPUs (AMD EPYC).", "r²SCAN optical spectrum in VASP, 4 runs (99 to 101 atoms): 554 to 976 s each on 16 vCPUs (AMD EPYC)."]}